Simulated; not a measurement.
{"title": "HCl breaking the last Ge–Si back bond of (*Si)GeCl₃, on Si(111), with one H on each top Si atom", "sort": "cleavage of the last back bond", "process": "chemical etching, by neutral molecules or atoms in a vacuum, with no ions, light or solvent", "equation": "(*Si)GeCl₃ + HCl(g) → *SiH + GeCl₄(g)", "notation": "A star marks an atom that is bound to the rest of the solid, a dot a dangling bond, and (g) one molecule or atom in the gas.", "surface": "Si(111), with one H on each top Si atom. In place of one H, a further Ge atom with Cl, Cl and Cl was bound to the surface.", "molecules": ["HCl, hydrogen chloride"], "series": [{"series": "A molecule breaks one of a surface atom's bonds (the proton's relay: none; the surface: Si(111), with one H on each top Si atom; the site: 1; the bond: to *Si (a back bond); the atom's end groups: Cl₃; the atom's bonds to the solid: 1; the added atom: Ge)", "what_changes": "the etchant", "here": "HCl"}, {"series": "A molecule breaks one of a surface atom's bonds (the etchant: HCl; the proton's relay: none; the surface: Si(111), with one H on each top Si atom; the site: 1; the bond: to *Si (a back bond); the atom's bonds to the solid: 1; the added atom: Ge)", "what_changes": "the atom's end groups", "here": "Cl₃"}, {"series": "A molecule breaks one of a surface atom's bonds (the etchant: HX; the proton's relay: none; the surface: Si(111), with one H on each top Si atom; the site: 1; the bond: to *Si (a back bond); the atom's end groups: X₃; the atom's bonds to the solid: 1; the added atom: Ge)", "what_changes": "the halogen X", "here": "Cl"}], "method": {"slab": "The slab was cut from the bulk crystal, with 3 bilayers and an H-capped back. The lowest bilayer and its H are held. For this record DFT relaxed all but the 27 held atoms of the slab's 75 (GeSi₅₄H₁₇Cl₃), in a periodic cell of 11.53 by 11.53 Å at 120° (1.15 nm²) that is 27.5 Å high. The cell's sides and the held atoms' places were set beforehand, with our DFT code, another plane-wave PAW code.", "dft": "Plane-wave PAW DFT in VASP 6.6.1, with a cutoff of 500 eV, a 2×2 mesh of k-points shifted from Γ by 0.5 and 0.5 of a step, Gaussian smearing of 0.01 eV and a dipole correction. Each gas is one molecule in a box, at the same cutoff. The PAW datasets are VASP's Cl_h, Ge_d, H_GW and Si, whose projectors are applied in real space on slabs. Structures were converged on r²SCAN+rVV10's own forces, to 0.03 eV/Å unless a doubt says otherwise, by our optimiser, in which a learned potential only chooses the next point. Each energy is then a single point from a fresh start, with its total moment held at a whole number. Where a closed shell on a slab had orbitals that polarise easily, or a narrow gap, a start with opposed moments was tried too, and a triplet if that won, if the gap was narrow or, in r²SCAN+rVV10, if one atom had filled and empty levels close together. A molecule with a small gap was tried at other total moments. Other methods began from r²SCAN+rVV10's moments, and on a slab kept an open shell's total. The lowest state is given, and that search can miss a lower one. The values in HSE06-D3(BJ), rev-vdW-DF2 and RPBE are such single points on r²SCAN+rVV10's structures, and not those methods' own minima or saddles. RPBE has no dispersion term, so can put a state that dispersion binds, as it does a large adsorbed molecule, far too high. Short launches in RPBE start each run, seed its spins, and print the charges of r²SCAN+rVV10's orbitals, which they then hold still. Their energies and forces, of which VASP can warn, aren't used. HSE06's exact exchange is on VASP's coarser grid (PRECFOCK = Fast), which by an estimate puts about 1% of such cases off by 0.02 to 0.05 eV, or over 10% of a small value.", "search": "Paths were searched with the potential PET-MAD (PET-MAD-S 1.6, learned from r²SCAN without spin), with D3(BJ) added. From 1 choice of reacting atoms it relaxed 97 poses with the bonds half made, tried to climb from 3 of them to saddles, and drove the bonds from 10 other starts, and found 3 paths, repeats included. 3 of the lowest paths were then tried in DFT. The record gives one that runs downhill from the gas if there is one, and otherwise the lowest, preferring those without side reactions. Each saddle has a negative curvature in DFT, and was followed down on both sides. A lower path, or another reaction altogether, may exist. Any barrier between the gas and the path's start wasn't searched for in DFT. Beside those counts, a second search from 23 new starts, with another learned potential, offered DFT one further path. The path that is given came from it. The lowest product was also sought by a second search, from new starts.", "clusters": "A value “on a cluster” is the slab's in HSE06-D3(BJ), plus the named method's less HSE06-D3(BJ)'s on H10Cl4GeSi4, which is cut from each structure around the reacting atoms, with H on its 9 cut bonds. A gas is its own cluster. Those runs are PySCF's, all-electron and scalar-relativistic (X2C), with density fitting and no counterpoise correction. The functionals are in x2c-TZVPPall with added diffuse functions, and the VV10 and rVV10 terms are evaluated on densities that were converged without them. CCSD(T) is on restricted Hartree–Fock orbitals in x2c-TZVPPall, with a frozen core, and without the empty natural orbitals that MP2 and HSE06 hardly fill. MP2 adds those orbitals and the step to x2c-QZVPPall with diffuse functions, without extrapolating. Whatever the cluster leaves out, such as most of a molecule's binding by dispersion, stays the hybrid's. As a test of the cut, the change from r²SCAN+rVV10 to HSE06-D3(BJ) in the barrier differs by 0.02 eV between cluster and slab, or 1% of that value. In six steps of deposition, ωB97M-V's values on a cluster lay a mean 0.07 eV (6%) from its values on the whole slab in our DFT code, mostly binding more, and 0.19 eV (25%) for one adsorption.", "zero_point_terms": "They are harmonic, from the vibrations of 10 atoms at and around the reacting bonds, with all the others held. DFT's are from central differences of 0.03 Å, which soften the turning of an X–H, so that a free H₂'s or HF's reads up to about 200i cm⁻¹. "}, "known_errors": ["Where 17 saddles from the same search were set against experiments, mostly for small molecules on silicon and metals, r²SCAN+rVV10's energy from the gas was off by 0.38 eV on average (70% of their mean size), and too low in 16. Against seven measured activation energies of eliminations from silanes, halodisilanes and germanes in the gas, r²SCAN+rVV10 with zero-point terms was off by 0.18 eV on average (8%), and missed our mark on the changes between like reactions (0.28 eV off, or about 100% of their mean size). On those molecules ωB97M-V (7%) and CCSD(T) (5%) met our marks. The highest step of one atom's removal didn't predict the measured activation energies of eight whole etches of Si and SiO₂, and missed our mark. Three of those, all by halogens or their atoms, had a stage for which no path to a stable product was found, and the other five were off by 0.8 eV on average (about 80%). These checks, and any counts of repeated searches, are from calculations in our DFT code, another code. The quickest 26 of 28 steps that were searched afresh in both codes had the same sort of outcome, though in one a search found only a part of the path. Their r²SCAN+rVV10 barriers and other energies differed by a mean 0.018 eV (under 2%), and by at most 0.05 eV but for two reaction energies (0.13 and 0.28 eV), whose searches probably found different products. The other 2 weren't compared.", "In a random 44 steps with a whole barrier, a harder search from another seed moved that by a mean 0.04 eV (3%), and lowered no highest saddle by over 0.05 eV, but in two it found only a barrier 0.3 or 0.5 eV (5 or 48%) higher. Of eight with a partial or stray path, it lowered one by 1.05 eV (75% of those barriers' mean). Of 11 with no barrier, it gave a saddle in one. ", "Energies are electronic ones, extrapolated to no smearing, with no zero-point, thermal or entropy terms and no spin–orbit coupling. They hold for this slab and coverage, and the slab's size wasn't varied for this case."], "reacting_bonds": {"mechanism_searched": "The reacting Ge atom gains Cl, and the Si atom from which it parts gains H.", "site_and_mechanism": "directly", "bonds_to_form": ["Ge72–Cl76", "Si46–H77"], "bonds_to_break": ["Cl76–H77", "Ge72–Si46"]}, "outcome": "One saddle was found on the path.", "values": [{"quantity": "barrier", "definition": "The energy of the saddle less that of the path's start.", "eV": {"r²SCAN+rVV10": 2.4, "CCSD(T) on a cluster": 2.81, "HSE06-D3(BJ)": 2.56, "rev-vdW-DF2": 2.28, "RPBE": 2.49, "ωB97M-V on a cluster": 2.77}, "agreement": "The slab's 3 methods with dispersion span 0.28 eV, or 12% of r²SCAN+rVV10's value.", "zero_point_term_to_add_eV": {"r²SCAN+rVV10": -0.09}}, {"quantity": "saddle's energy from the gas", "definition": "The energy of the saddle less that of the reactants apart. It's negative where the saddle lies below the gas's level.", "eV": {"r²SCAN+rVV10": 2.16, "CCSD(T) on a cluster": 2.59, "HSE06-D3(BJ)": 2.3, "rev-vdW-DF2": 2.04, "RPBE": 2.53, "ωB97M-V on a cluster": 2.53}, "agreement": "The slab's 3 methods with dispersion agree on the sign, and span 0.26 eV, or 12% of r²SCAN+rVV10's value. RPBE, without dispersion, has the same sign as r²SCAN+rVV10.", "zero_point_term_to_add_eV": {"r²SCAN+rVV10": -0.06}}, {"quantity": "reverse barrier", "definition": "The energy of the saddle less that of the path's end.", "eV": {"r²SCAN+rVV10": 2.27, "CCSD(T) on a cluster": 2.63, "HSE06-D3(BJ)": 2.27, "rev-vdW-DF2": 2.05, "RPBE": 2.68, "ωB97M-V on a cluster": 2.61}, "agreement": "The slab's 3 methods with dispersion span 0.22 eV, or 10% of r²SCAN+rVV10's value.", "zero_point_term_to_add_eV": {"r²SCAN+rVV10": -0.11}}, {"quantity": "largest rise", "definition": "Each method's own largest rise from one state to a later one, between the reactants and the products, among the states that it calculated. In r²SCAN+rVV10 it's from the path's start to the saddle.", "eV": {"r²SCAN+rVV10": 2.4, "CCSD(T) on a cluster": 2.81, "HSE06-D3(BJ)": 2.56, "rev-vdW-DF2": 2.28, "RPBE": 2.53, "ωB97M-V on a cluster": 2.77}, "agreement": "The slab's 3 methods with dispersion span 0.28 eV, or 12% of r²SCAN+rVV10's value.", "zero_point_term_to_add_eV": {"r²SCAN+rVV10": -0.09}}, {"quantity": "adsorption energy", "definition": "The energy of the path's start less that of the reactants apart. It's negative where the gas binds, before it reacts. Only places near the reacting sites were searched.", "eV": {"r²SCAN+rVV10": -0.23, "CCSD(T) on a cluster": -0.22, "HSE06-D3(BJ)": -0.26, "rev-vdW-DF2": -0.24, "RPBE": 0.04, "ωB97M-V on a cluster": -0.23}, "agreement": "The slab's 3 methods with dispersion agree on the sign, and span 0.03 eV, or 13% of r²SCAN+rVV10's value. RPBE, without dispersion, has the opposite sign to r²SCAN+rVV10.", "zero_point_term_to_add_eV": {"r²SCAN+rVV10": 0.03}}, {"quantity": "reaction energy", "definition": "The energy of the products apart less that of the reactants apart. It's negative where the step releases energy. The surface after was relaxed from this path's end, and may not be in its lowest form.", "eV": {"r²SCAN+rVV10": 0.18, "CCSD(T) on a cluster": 0.34, "HSE06-D3(BJ)": 0.46, "rev-vdW-DF2": 0.31, "RPBE": -0.32, "ωB97M-V on a cluster": 0.32}, "agreement": "The slab's 3 methods with dispersion agree on the sign, and span 0.28 eV, or 156% of r²SCAN+rVV10's value. RPBE, without dispersion, has the opposite sign to r²SCAN+rVV10.", "zero_point_term_to_add_eV": {"r²SCAN+rVV10": 0.04}}, {"quantity": "reaction energy before anything leaves", "definition": "The energy of the path's end less that of the reactants apart.", "eV": {"r²SCAN+rVV10": -0.1, "CCSD(T) on a cluster": -0.04, "HSE06-D3(BJ)": 0.03, "rev-vdW-DF2": -0.01, "RPBE": -0.15, "ωB97M-V on a cluster": -0.07}, "agreement": "The slab's 3 methods with dispersion lie on both sides of zero, and span 0.13 eV. RPBE, without dispersion, has the same sign as r²SCAN+rVV10.", "zero_point_term_to_add_eV": {"r²SCAN+rVV10": 0.05}}, {"quantity": "desorption energy of what leaves", "definition": "The energy of the products apart less that of the path's end. It includes the surface's relaxation afterwards, and no barrier to it was searched for.", "eV": {"r²SCAN+rVV10": 0.29, "CCSD(T) on a cluster": 0.37, "HSE06-D3(BJ)": 0.42, "rev-vdW-DF2": 0.31, "RPBE": -0.17, "ωB97M-V on a cluster": 0.39}, "agreement": "The slab's 3 methods with dispersion agree on the sign, and span 0.13 eV, or 45% of r²SCAN+rVV10's value. RPBE, without dispersion, has the opposite sign to r²SCAN+rVV10.", "zero_point_term_to_add_eV": {"r²SCAN+rVV10": -0.01}}], "rate_constants": {"about": "log₁₀ of rates in s⁻¹ over one saddle at one site, by harmonic transition-state theory. Each takes its method's energies, and r²SCAN+rVV10's quantum vibrations of the atoms that the zero-point terms cover, with those under 50 cm⁻¹ raised to that. The spread is that of the methods with dispersion. It isn't the whole error, since tunnelling, other paths, anharmonic motion and the other atoms' entropy are left out. None is given where a barrier is too low for the theory, or from a molecule that the method binds by under 3kT. They haven't been checked against measurements, and aren't rates of growth or etching.", "tables": [{"of": "From the gas over the saddle. It's for a free site and an ideal gas at 1 Torr, and holds while adsorbed molecules mostly desorb again. None is given where they would mostly fill the site.", "rates": [{"celsius": 25, "log10_per_second": {"r²SCAN+rVV10": -32.8, "CCSD(T) on a cluster": -40.1, "HSE06-D3(BJ)": -35.1, "rev-vdW-DF2": -30.7, "RPBE": -39.0, "ωB97M-V on a cluster": -39.1}, "spread_in_decades": 9.4}, {"celsius": 250, "log10_per_second": {"r²SCAN+rVV10": -17.4, "CCSD(T) on a cluster": -21.6, "HSE06-D3(BJ)": -18.8, "rev-vdW-DF2": -16.2, "RPBE": -21.0, "ωB97M-V on a cluster": -21.0}, "spread_in_decades": 5.4}, {"celsius": 600, "log10_per_second": {"r²SCAN+rVV10": -9.1, "CCSD(T) on a cluster": -11.6, "HSE06-D3(BJ)": -9.9, "rev-vdW-DF2": -8.4, "RPBE": -11.2, "ωB97M-V on a cluster": -11.3}, "spread_in_decades": 3.2}]}, {"of": "From the path's start over the saddle. The molecule can desorb instead, so this doesn't rank gases by how readily they react.", "rates": [{"celsius": 25, "log10_per_second": {"r²SCAN+rVV10": -27.4, "CCSD(T) on a cluster": -34.4, "HSE06-D3(BJ)": -30.1, "rev-vdW-DF2": -25.3, "RPBE": null, "ωB97M-V on a cluster": -33.6}, "spread_in_decades": 9.1}, {"celsius": 250, "log10_per_second": {"r²SCAN+rVV10": -10.6, "CCSD(T) on a cluster": -14.6, "HSE06-D3(BJ)": -12.2, "rev-vdW-DF2": -9.5, "RPBE": null, "ωB97M-V on a cluster": -14.2}, "spread_in_decades": 5.1}, {"celsius": 600, "log10_per_second": {"r²SCAN+rVV10": null, "CCSD(T) on a cluster": null, "HSE06-D3(BJ)": -2.7, "rev-vdW-DF2": null, "RPBE": null, "ωB97M-V on a cluster": null}}]}, {"of": "Backwards from the path's end over the saddle. The molecule can desorb instead, so this doesn't rank gases by how readily they react.", "rates": [{"celsius": 25, "log10_per_second": {"r²SCAN+rVV10": -23.8, "CCSD(T) on a cluster": -30.0, "HSE06-D3(BJ)": -23.9, "rev-vdW-DF2": -20.2, "RPBE": null, "ωB97M-V on a cluster": -29.6}, "spread_in_decades": 9.8}, {"celsius": 250, "log10_per_second": {"r²SCAN+rVV10": -8.0, "CCSD(T) on a cluster": -11.5, "HSE06-D3(BJ)": -8.0, "rev-vdW-DF2": -5.9, "RPBE": null, "ωB97M-V on a cluster": -11.3}, "spread_in_decades": 5.6}, {"celsius": 600, "log10_per_second": {"r²SCAN+rVV10": 0.5, "CCSD(T) on a cluster": -1.6, "HSE06-D3(BJ)": 0.5, "rev-vdW-DF2": 1.7, "RPBE": null, "ωB97M-V on a cluster": -1.5}, "spread_in_decades": 3.3}]}]}, "notes": ["A separate search over sites and conformers found no product of this equation alone that lies more than 0.05 eV below this path's."], "states": {"about": "All of these are r²SCAN+rVV10's, unless a key names another method. An atom's number is its place in the cell, and a bonded neighbour is any atom within about 1.3 times the sum of the covalent radii, which at a saddle can be a mere contact. Energies count from the surface before the step, with any arriving gas far away. An imaginary wavenumber is from DFT's curvature along a direction that the optimiser's model gave, so its size is roughly a lower limit. Stiff vibrations are the harmonic ones above 1300 cm⁻¹, of the atoms around the reacting bonds alone. A slab's gap and edges are those of the whole thin slab at its k-points, surface states and underside included, so they aren't the material's own. Those points omit Γ, so they can overstate even the slab's gap, and serve only to compare states. Where a molecule has no bound empty level, its LUMO is a state of its box. The dipole is the whole cell's, and is positive where its positive end is on top. Bader's charges are left out where their basins were doubtful, and on a slab with covalent bonds between like atoms, where their signs can mislead. Hirshfeld's are on another scale, and are usually several times smaller. ", "in_order": [{"state": "the surface before the step", "is": "a minimum", "lengths_Å": {"Ge72–Si46": 2.4}, "bonded_neighbours_Å": {"Si46": "Si45 2.35, Si43 2.35, Si37 2.35, Ge72 2.40", "Ge72": "Cl73 2.16, Cl75 2.16, Cl74 2.16, Si46 2.40"}, "hirshfeld_charges_e": {"Si46": 0.01, "Ge72": 0.3}, "gap_eV": {"r²SCAN+rVV10": 1.43, "HSE06-D3(BJ)": 1.85}, "band_edges_from_the_vacuum_eV": {"r²SCAN+rVV10": {"highest_filled": -5.73, "lowest_empty": -4.3}, "HSE06-D3(BJ)": {"highest_filled": -5.97, "lowest_empty": -4.12}}, "dipole_e_Å": -0.42}, {"state": "the arriving gas", "is": "a molecule of HCl", "lengths_Å": {"Cl76–H77": 1.28}, "stiff_vibrations_per_cm": [2979], "bonded_neighbours_Å": {"Cl76": "H77 1.28", "H77": "Cl76 1.28"}, "hirshfeld_charges_e": {"Cl76": -0.11, "H77": 0.11}, "homo_lumo_gap_eV": {"r²SCAN+rVV10": 7.79, "HSE06-D3(BJ)": 8.3}}, {"state": "the path's start", "is": "a minimum", "energy_eV": -0.23, "lengths_Å": {"Ge72–Cl76": 4.6, "Si46–H77": 4.92, "Cl76–H77": 1.29, "Ge72–Si46": 2.4}, "stiff_vibrations_per_cm": [2829], "bonded_neighbours_Å": {"Si46": "Si37 2.35, Si43 2.35, Si45 2.35, Ge72 2.40", "Ge72": "Cl73 2.15, Cl74 2.16, Cl75 2.18, Si46 2.40", "Cl76": "H77 1.29", "H77": "Cl76 1.29"}, "hirshfeld_charges_e": {"Si46": 0.02, "Ge72": 0.3, "Cl76": -0.09, "H77": 0.07}, "gap_eV": {"r²SCAN+rVV10": 1.43, "HSE06-D3(BJ)": 1.85}, "dipole_e_Å": -0.47}, {"state": "the saddle", "is": "a saddle", "energy_eV": 2.16, "lengths_Å": {"Ge72–Cl76": 2.56, "Si46–H77": 1.82, "Cl76–H77": 1.78, "Ge72–Si46": 2.87}, "angles_deg": {"H77–Cl76–Ge72": 45, "Si46–Ge72–Cl76": 82, "Cl76–H77–Si46": 164, "Ge72–Si46–H77": 37}, "imaginary_wavenumber_per_cm": 937, "bonded_neighbours_Å": {"Si46": "H77 1.82, Si45 2.36, Si43 2.36, Si37 2.38, Ge72 2.87", "Ge72": "H77 1.80, Cl75 2.14, Cl74 2.14, Cl73 2.19, Cl76 2.56, Si46 2.87", "Cl76": "Ge72 2.56", "H77": "Ge72 1.80, Si46 1.82"}, "hirshfeld_charges_e": {"Si46": 0.06, "Ge72": 0.36, "Cl76": -0.15, "H77": -0.01}, "gap_eV": {"r²SCAN+rVV10": 1.11, "HSE06-D3(BJ)": 1.6}, "dipole_e_Å": -0.51}, {"state": "the path's end", "is": "a minimum", "energy_eV": -0.1, "lengths_Å": {"Ge72–Cl76": 2.12, "Si46–H77": 1.49, "Cl76–H77": 3.08, "Ge72–Si46": 4.53}, "stiff_vibrations_per_cm": [2191], "bonded_neighbours_Å": {"Si46": "H77 1.49, Si37 2.34, Si45 2.34, Si43 2.34", "Ge72": "Cl74 2.11, Cl75 2.12, Cl73 2.12, Cl76 2.12", "Cl76": "Ge72 2.12", "H77": "Si46 1.49"}, "hirshfeld_charges_e": {"Si46": 0.05, "Ge72": 0.41, "Cl76": -0.07, "H77": -0.09}, "gap_eV": {"r²SCAN+rVV10": 1.43, "HSE06-D3(BJ)": 1.85}, "dipole_e_Å": 0.0}, {"state": "the surface after the step", "is": "a minimum", "lengths_Å": {"Si46–H77": 1.5}, "stiff_vibrations_per_cm": [2145], "bonded_neighbours_Å": {"Si46": "H77 1.50, Si37 2.35, Si45 2.35, Si43 2.35", "H77": "Si46 1.50"}, "hirshfeld_charges_e": {"Si46": 0.06, "H77": -0.07}, "gap_eV": {"r²SCAN+rVV10": 1.43, "HSE06-D3(BJ)": 1.85}, "band_edges_from_the_vacuum_eV": {"r²SCAN+rVV10": {"highest_filled": -5.05, "lowest_empty": -3.62}, "HSE06-D3(BJ)": {"highest_filled": -5.27, "lowest_empty": -3.42}}, "dipole_e_Å": 0.0}, {"state": "the leaving gas", "is": "a molecule of GeCl₄", "lengths_Å": {"Ge72–Cl76": 2.11}, "bonded_neighbours_Å": {"Ge72": "Cl76 2.11, Cl75 2.11, Cl73 2.11, Cl74 2.11", "Cl76": "Ge72 2.11"}, "hirshfeld_charges_e": {"Ge72": 0.41, "Cl76": -0.1}, "homo_lumo_gap_eV": {"r²SCAN+rVV10": 5.28, "HSE06-D3(BJ)": 6.34}}]}, "structures": {"about": "Positions in Å of the reacting groups and the atoms that hold them, with the vacuum along +z. The minima and saddles are r²SCAN+rVV10's. The slab is periodic in its plane, so two bonded atoms may be printed a cell apart.", "the path's start": "Si37 5.79 5.56 13.79; Si43 1.90 5.56 13.79; Si45 3.85 2.19 13.79; Si46 3.84 4.44 14.47; Ge72 3.84 4.41 16.87; Cl73 2.12 3.49 17.77; Cl74 5.54 3.41 17.74; Cl75 3.91 6.40 17.76; Cl76 7.59 6.73 18.19; H77 6.32 6.51 18.18", "the saddle": "Si37 5.81 5.57 13.83; Si43 1.90 5.57 13.84; Si45 3.85 2.19 13.84; Si46 3.84 4.44 14.56; Ge72 3.59 4.28 17.41; Cl73 1.70 3.20 17.12; Cl74 4.64 2.74 18.46; Cl75 2.80 5.94 18.50; Cl76 5.81 5.56 17.31; H77 4.66 4.91 16.11", "the path's end": "Si37 5.77 5.55 13.76; Si43 1.92 5.55 13.77; Si45 3.84 2.21 13.76; Si46 3.85 4.44 14.51; Ge72 3.76 4.48 19.04; Cl73 3.31 2.52 18.36; Cl74 3.69 4.52 21.15; Cl75 2.33 5.84 18.27; Cl76 5.69 5.03 18.39; H77 3.85 4.43 16.00"}, "run_times": ["relaxations with the learned potential PET-MAD and D3(BJ) (75 atoms): 40 s on 8 vCPUs (AMD EPYC).", "search for the step's paths with the learned potential PET-MAD and D3(BJ) (77 atoms): 828 s on 16 vCPUs (AMD EPYC).", "starts for a second search with the learned potential PET-MAD and D3(BJ) (77 atoms): 237 s on 8 vCPUs (AMD EPYC).", "searches for saddles and their ends with a learned potential, and not DFT (77 atoms): 44 s on one shared H100.", "single points on a second search's paths with the learned potential PET-MAD and D3(BJ) (77 atoms): 48 s on 4 vCPUs (AMD EPYC).", "search for the lowest product with the learned potential PET-MAD and D3(BJ) (77 atoms): 74 s on 16 vCPUs (AMD EPYC).", "first guesses at the step's saddles with the learned potential PET-MAD and D3(BJ) (77 atoms): 172 s on 16 vCPUs (AMD EPYC).", "relaxations with a learned potential, and not DFT (72 atoms): 12 s on one shared H100.", "checks of the proposed structures with the learned potential PET-MAD and D3(BJ) (77 atoms): 23 s on 8 vCPUs (AMD EPYC).", "single points of a molecule or a capped cluster in HSE06-D3(BJ), ωB97M-V, r²SCAN+rVV10, in a triple-zeta basis, in PySCF, 4 runs (2 to 17 atoms): 6 to 188 s each on 8 vCPUs (AMD EPYC, Intel Xeon).", "CCSD(T) of a molecule or a capped cluster in a triple-zeta basis, with MP2 in a quadruple-zeta one, in PySCF, 4 runs (17 to 19 atoms): 771 to 1,990 s each on 16 vCPUs (AMD EPYC).", "CCSD(T) of a molecule or a capped cluster in a triple-zeta basis, with MP2 in a quadruple-zeta one, in PySCF, 3 runs (2 to 14 atoms): 8 to 95 s each on 8 vCPUs (AMD EPYC).", "single points of a molecule or a capped cluster in HSE06-D3(BJ), ωB97M-V, r²SCAN+rVV10, in a triple-zeta basis, in PySCF, 3 runs (19 atoms): 123 to 146 s each on 16 vCPUs (AMD EPYC)."]}